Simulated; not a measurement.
{"formula": "CaAgScF6", "space_group": "P4_2nm", "property": "refractive index and optical absorption", "method": {"name": "r²SCAN by independent particles, moved to HSE06's gap, without excitons, local fields, phonons or spin–orbit coupling", "program": "dft", "known_error": "In our tests on 54 crystals with direct gaps over 1.2 eV, it missed the refractive index measured below the gap by 3% on average, while Abbe numbers were about a quarter too high, and absorption near the edge was often only half the measured."}, "notes": ["The onsets rest on HSE06's gap, which is too narrow in such halides, and leave out excitons, which lower a real edge and so take back part of that error. In our tests on five, that gap lay from 1.5 eV under the measured edge of absorption to 0.3 above it.", "The remaining notes are on the crystal's structure and ground state.", "r²SCAN puts Cu's and Ag's filled d levels too high, so such a compound's gap is typically 1 to 2 eV too narrow, and can close."], "caution": "Some of these results are doubtful; see the notes after them.", "values": {"refractive_index_at_long_wavelengths": 1.5, "electronic_permittivity": 2.24, "refractive_index_at_589_nm": 1.51, "refractive_index_at_589_nm_by_polarisation": {"across c": 1.5, "along c": 1.52}, "birefringence_at_long_wavelengths": 0.021, "birefringence_at_589_nm": 0.021, "abbe_number": 69, "onset_of_direct_absorption_at_1_per_μm_eV": 6.11, "onset_above_band_gap_eV": 0.97, "onset_of_direct_absorption_at_10_per_μm_eV": 6.52, "direct_absorption_at_589_nm_per_μm": 0, "efficiency_of_an_ideal_solar_cell_0.5_μm_thick_by_direct_absorption_percent": 0.0}, "structure": {"cell": {"a": 5.17, "c": 10.36}, "sites": [["Ag", "2a", 0, 0, 0], ["Ca", "2a", 0, 0, 0.3291], ["Sc", "2a", 0, 0, 0.6652], ["F", "4c", 0.1759, 0.1759, 0.5127], ["F", "4c", 0.196, 0.196, 0.8029], ["F", "4c", 0.2245, 0.2245, 0.1786]], "relaxed_in": "r²SCAN", "starting_structure": "a calculated one from the Alexandria database"}, "ground_state": {"method": "r²SCAN", "program": "dft", "energy_above_hull_meV_per_atom": 41, "magnetic_order": "none"}, "notes_on_the_results": {"notes": ["Every transition is moved up by 1.56 eV, which makes the least direct gap 5.34 eV, as in HSE06. The band gap in HSE06 is 5.14 eV, and without phonons nothing is absorbed between the two.", "The transition across r²SCAN's least direct gap, at Γ, is forbidden or nearly so: its Kane energy 2|p|²/m is under 0.01 eV. The first transition at that point whose mean Kane energy is 1 eV or more lies 2.91 eV higher.", "Direct absorption that is under 1 per μm, but can still matter in a thick piece, begins at the least direct gap of 5.34 eV.", "The polarisations' onsets lie close together: their spread, from where one reaches 1 per μm to where all do, is 0.05 eV.", "Up to 12 eV, the mean ε₂, smoothed, has peaks of 0.42 at 6.6 eV, 0.23 at 7.4 eV and 3.4 at 10.0 eV.", "Spin–orbit coupling, which is left out, narrows the band gap by 0.07 eV, and may move the onsets by as much."]}, "run_times": {"this_property": ["HSE06 single point with band energies (18 atoms, 18 k-points, bands at 4 k-points): 18 s on 16 vCPUs (AMD EPYC).", "r²SCAN single point with independent-particle optics, 2 runs (18 atoms, 64 k-points): 25 s (1 k-point for the optics, 53 empty bands) and 6.8 min (78 empty bands) on 4 vCPUs (AMD EPYC).", "Together these used 34 vCPU-minutes."]}}